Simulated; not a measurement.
{"formula": "KTiVBr6", "space_group": "C2/c", "property": "effective masses", "method": {"name": "r²SCAN+U+rVV10 without spin–orbit coupling or phonons, as the bare bands' conductivity masses, averaged over each edge's carriers at 300 K", "program": "The DFT code and BoltzTraP2 26.3.1"}, "notes": ["A carrier's mass is the harmonic mean over directions.", "The distance to the next band is the least at one k-point, among the states within 0.1 eV of the edge.", "A density-of-states mass is that of one band with both spins which would hold as many carriers.", "The moments are held in their order, which a real crystal may have lost at 300 K. Another order, even of nearly the same energy, can halve or double a heavy mass.", "Values are capped at 50 mₑ. A heavier mass is only rough, and the interpolation's noise can make it far too light.", "These masses can depend strongly on the U, and with the same U two codes differed by a quarter in one of our tests. Real carriers in such a crystal may hop as small polarons, which are left out.", "Coordinates of k are in the reciprocal axes of the conventional cell.", "The remaining notes are on the crystal's structure and ground state.", "The crystal's structure is within 0.1 Å of space group P-31c.", "In our tests on five chlorides and bromides, the gap in r²SCAN with a U was up to 1.5 eV too narrow.", "r²SCAN+U+rVV10 can choose the wrong magnetic order, or give one to a crystal that really has none.", "With a U, an order of the d orbitals can distort a crystal far more than it really does."], "caution": "Some of these results are doubtful; see the notes after them.", "structure": {"cell": {"a": 6.782, "b": 11.735, "c": 14.052, "beta": 90.09}, "sites": [["K", "4a", 0, 0, 0], ["Ti", "4e", 0, 0.3335, 0.25], ["V", "4e", 0, 0.6689, 0.25], ["Br", "8f", 0.1325, 0.4988, 0.3558], ["Br", "8f", 0.1796, 0.186, 0.356], ["Br", "8f", 0.1876, 0.183, 0.8577]], "relaxed_in": "r²SCAN+U+rVV10 (U = 1.4 eV on Ti and 1 eV on V)", "starting_structure": "a calculated one from the Alexandria database"}, "values": {"electron_mass_mₑ": 22, "electron_masses_by_direction_mₑ": {"at 5° from the normal to the bc plane": 9.0, "at 5° from c": 47, "along b": "over 50"}, "electron_density_of_states_mass_mₑ": 9.5, "effective_density_of_conduction_states_at_300_K_per_cm3": 7.4e+20, "conduction_bottom_at": "near k = (0.49, 0.05, 0.47)", "distance_to_the_next_conduction_band_of_its_spin_eV": 0.0, "distance_to_the_conduction_bottom_of_the_other_spin_eV": 0.73, "hole_mass_mₑ": 22, "hole_masses_by_direction_mₑ": {"along a": 15, "along b": 24, "along c": 34}, "hole_density_of_states_mass_mₑ": 12, "effective_density_of_valence_states_at_300_K_per_cm3": 1e+21, "valence_top_at": "near k = (0.26, 0.68, −0.24)", "distance_to_the_next_valence_band_of_its_spin_eV": 0.0, "distance_to_the_valence_top_of_the_other_spin_eV": 1.64}, "ground_state": {"method": "r²SCAN+U+rVV10", "program": "dft", "energy_above_hull_meV_per_atom": 22, "magnetic_order": "ferromagnetic", "kind_of_order_is_decided_in_this_method": false}, "notes_on_the_results": {"notes": ["Electrons, whose edge lies at a point near k = (0.49, 0.05, 0.47): 9.04 mₑ at 5° from the normal to the bc plane, 47.2 at 5° from c and 450 along b, with a harmonic mean of 22.4. Their density-of-states mass, that of one band with both spins which would hold as many carriers as all their valleys do, is 9.54 mₑ. At the edge's own wavevector, the next band of its spin lies 0.05 eV higher. Among the states within 0.1 eV of the edge, that vertical distance falls to zero. The other spin's edge lies about 0.73 eV higher.", "The gap of these bands, 1.22 eV, is well under HSE06's, 2.20, but HSE06 can overstate the gaps of such compounds, so either may be the nearer.", "A check of the slopes at some points suggests that the interpolation makes the electrons about 10% too heavy.", "The remaining notes are on the crystal's structure and ground state.", "The crystal's relaxation began in space group P-31c with 18 atoms in the primitive cell, and didn't keep that symmetry.", "The magnetic order is undecided, since the lowest states are too close to rank with confidence."], "on_the_method": {"known_error": "We have no test on magnets or on bands as narrow as its electrons' and holes', whose masses depend strongly on the functional and the U, and whose real carriers often hop as small polarons."}}, "run_times": {"this_property": ["r²SCAN+U+rVV10 single point with band energies, 5 runs (18 atoms, 75 k-points, spin-polarised): from 25 s (bands at 2 k-points) to 2.2 min (bands at 320 k-points) on 16 vCPUs, summing to 5.2 min.", "BoltzTraP2, band interpolation and Boltzmann transport (18 atoms, 10 bands, 73 irreducible k-points): 4 s on 4 vCPUs (AMD EPYC).", "Together these used 84 vCPU-minutes."]}}